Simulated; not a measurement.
{"formula": "Tl2PtCl6", "space_group": "Fm-3m", "property": "spin–orbit splittings at the band edges", "method": {"name": "r²SCAN with spin–orbit coupling", "program": "dft", "known_error": "In our tests on 11 semiconductors with no atom heavier than tellurium, r²SCAN's split-off energies were typically 5% under the measured ones (in Carrier and Wei, arXiv:cond-mat/0403409), while its gaps are usually too narrow, and its spin splittings have had only one test against measurement (Sakano et al., arXiv:1205.3005)."}, "notes": ["The bands, and so the gap, were made self-consistent with spin–orbit coupling, with no atom moved.", "The crystal has an inversion, which with time reversal keeps every level twofold, so no band's spins are split.", "The remaining notes are on the crystal's structure and ground state.", "In our tests on compounds of Rh, Ir, Pd, Pt or Au with oxygen or a halogen, the gap in r²SCAN+rVV10 was typically 30 to 50% narrower than HSE06's, which may itself be too wide."], "values": {"r²SCAN_gap_without_the_coupling_eV": 1.7, "r²SCAN_gap_with_the_coupling_eV": 1.63, "valence_top_at": "W", "conduction_bottom_at": "X", "valence_spin_splitting_meV": 0, "valence_spin_splitting_coefficient_α_eV_Å": 0, "conduction_spin_splitting_meV": 0, "conduction_spin_splitting_coefficient_α_eV_Å": 0}, "structure": {"cell": {"a": 9.694}, "sites": [["Tl", "8c", 0.25, 0.25, 0.25], ["Pt", "4a", 0, 0, 0], ["Cl", "24e", 0.2399, 0, 0]], "relaxed_in": "r²SCAN+rVV10", "starting_structure": "a measured one from the Crystallography Open Database"}, "ground_state": {"method": "r²SCAN+rVV10", "program": "dft", "energy_above_hull_meV_per_atom": 0, "magnetic_order": "none"}, "notes_on_the_results": {"notes": ["Without the coupling, neither edge is a threefold level that lies clear of the other bands, so no split-off energy is given."]}, "run_times": {"this_property": ["r²SCAN single point, 2 runs (9 atoms): 5 s (4×4×4 k-mesh) and 5 s (6×6×6 k-mesh) on 4 vCPUs (AMD EPYC).", "r²SCAN single point with band energies, 2 runs (9 atoms, 4×4×4 k-mesh): 6 s (bands at 21 k-points) and 6 s (bands at 19 k-points) on 4 vCPUs (AMD EPYC).", "r²SCAN+SOC single point with band energies (9 atoms, 4×4×4 k-mesh, with a search for the band edges over many further k-points): 7 s on 16 vCPUs (AMD EPYC).", "Together these used 3.3 vCPU-minutes."]}}